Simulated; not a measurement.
{"formula": "Bi4MgS7", "space_group": "Cm", "property": "electric field gradients and quadrupole couplings", "method": {"name": "r²SCAN+rVV10", "program": "dft", "known_error": "In our tests on 74 crystals, 83 quadrupole couplings of various elements lay typically 10% from the measured ones, and within 25% four times in five, though small ones can be far off."}, "notes": ["The gradients are for atoms at rest. Vzz is the tensor's principal value of largest size. A coupling is the size of eQVzz/h, for the isotope's tabulated quadrupole moment Q (Stone, IAEA, INDC(NDS)-0833, 2021, and for Bi arXiv:2503.19488). A site's number counts its element's sites in the structure's order. The gradients are calculated with harder PAW data than usual, which can change the gradients at elements other than Bi by about a tenth.", "Spin–orbit coupling is left out, which can move the gradients at and beside Bi. In our tests it moved some heavy elements' by next to nothing, and Bi's in Bi₂Se₃ by over half.", "The remaining notes are on the crystal's structure and ground state.", "Without spin–orbit coupling, the gap in r²SCAN+rVV10 of a compound of Pb, Bi or Po can be far wider than the real one, as it is in PbTe and Bi₂Te₃.", "With spin–orbit coupling a gap in r²SCAN+rVV10 is usually too narrow, so it needn't be nearer the real one than the gap without."], "values": {"sites": {"Bi1": {"Vzz_1e21_V_per_m2": 3.44, "asymmetry": 0.44, "Vzz_axis": "at 45° to its shortest bond (to S)", "isotope": "209Bi", "quadrupole_coupling_size_MHz": 35.1, "highest_NQR_line_MHz": 5.76}, "Bi2": {"Vzz_1e21_V_per_m2": -17.8, "asymmetry": 0.25, "Vzz_axis": "at 15° to its shortest bond (to S)", "isotope": "209Bi", "quadrupole_coupling_size_MHz": 182, "highest_NQR_line_MHz": 30.2}, "Bi3": {"Vzz_1e21_V_per_m2": -13.7, "asymmetry": 0.06, "Vzz_axis": "at 22° to its shortest bond (to S)", "isotope": "209Bi", "quadrupole_coupling_size_MHz": 140, "highest_NQR_line_MHz": 23.4}, "Bi4": {"Vzz_1e21_V_per_m2": -22.8, "asymmetry": 0.45, "Vzz_axis": "at 28° to its shortest bond (to S)", "isotope": "209Bi", "quadrupole_coupling_size_MHz": 232, "highest_NQR_line_MHz": 38.1}, "Mg": {"Vzz_1e21_V_per_m2": -1.67, "asymmetry": 0.15, "isotope": "25Mg", "quadrupole_coupling_size_MHz": 8.04, "highest_NQR_line_MHz": 2.4}, "S1": {"Vzz_1e21_V_per_m2": -6.98, "asymmetry": 0.0, "isotope": "33S", "quadrupole_coupling_size_MHz": 11.7, "highest_NQR_line_MHz": 5.85}, "S2": {"Vzz_1e21_V_per_m2": 4.52, "asymmetry": 0.4, "isotope": "33S", "quadrupole_coupling_size_MHz": 7.59, "highest_NQR_line_MHz": 3.9}, "S3": {"Vzz_1e21_V_per_m2": 4.24, "asymmetry": 0.09, "isotope": "33S", "quadrupole_coupling_size_MHz": 7.11, "highest_NQR_line_MHz": 3.56}, "S4": {"Vzz_1e21_V_per_m2": 6.37, "asymmetry": 0.23, "isotope": "33S", "quadrupole_coupling_size_MHz": 10.7, "highest_NQR_line_MHz": 5.39}, "S5": {"Vzz_1e21_V_per_m2": -9.59, "asymmetry": 0.04, "isotope": "33S", "quadrupole_coupling_size_MHz": 16.1, "highest_NQR_line_MHz": 8.05}, "S6": {"Vzz_1e21_V_per_m2": -7.17, "asymmetry": 0.23, "isotope": "33S", "quadrupole_coupling_size_MHz": 12.0, "highest_NQR_line_MHz": 6.07}, "S7": {"Vzz_1e21_V_per_m2": 1.19, "asymmetry": 0.48, "isotope": "33S", "quadrupole_coupling_size_MHz": 2.0, "highest_NQR_line_MHz": 1.04}}}, "structure": {"cell": {"a": 12.886, "b": 3.947, "c": 12.023, "beta": 105.45}, "sites": [["Bi", "2a", 0, 0, 0], ["Bi", "2a", 0.1488, 0, 0.4322], ["Bi", "2a", 0.3107, 0, 0.1561], ["Bi", "2a", 0.6603, 0, 0.7467], ["Mg", "2a", 0.8982, 0, 0.5737], ["S", "2a", 0.0268, 0, 0.7719], ["S", "2a", 0.2847, 0, 0.6383], ["S", "2a", 0.3425, 0, 0.9466], ["S", "2a", 0.528, 0, 0.5348], ["S", "2a", 0.6608, 0, 0.0412], ["S", "2a", 0.7701, 0, 0.3745], ["S", "2a", 0.9664, 0, 0.2128]], "relaxed_in": "r²SCAN+rVV10", "starting_structure": "a calculated one from the Alexandria database"}, "ground_state": {"method": "r²SCAN+rVV10", "program": "dft", "energy_above_hull_meV_per_atom": 18, "magnetic_order": "none"}, "notes_on_the_results": {"notes": ["By Löwdin's projections, Bi2's p orbital along the axis of Vzz holds 0.76 electrons, and the two across it 0.71 each on average; Bi3's p orbital along the axis of Vzz holds 0.75 electrons, and the two across it 0.71 each on average; Bi4's p orbital along the axis of Vzz holds 0.76 electrons, and the two across it 0.70 each on average. These counts move charge from anions to cations, so they compare only between sites with like neighbours, and to about 0.03 electron. In our tests an imbalance of under 0.2 electron followed the gradient poorly."]}, "run_times": {"this_property": ["r²SCAN+rVV10 single point with electric field gradients (12 atoms, 120 k-points, 800 eV cutoff): 29 s on 16 vCPUs (AMD EPYC).", "r²SCAN+rVV10 single point (12 atoms, 120 k-points): 17 s on 16 vCPUs (AMD EPYC).", "Together these used 12 vCPU-minutes."]}}